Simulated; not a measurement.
{"title": "The residual resistivity of Co2Si (space group Pnma) with Co on sites of Si, 6.2 for each 100 of all its sites, which is 19% of its Si sites", "composition, at.%": {"Co": 72.9, "Si": 27.1}, "the perfect crystal": "Co2Si (space group Pnma), Pnma (62)", "series": ["The residual resistivity of Co2Si (space group Pnma) with Co on sites of Si", "The residual resistivity of Co2Si (space group Pnma) with defects, about 6 for each 100 of all the crystal's sites", "The residual resistivity of silicides with the other element on sites of Si, about 6 for each 100 of all the crystal's sites"], "method": "The Kubo–Greenwood formula, summed by our own script on the levels and velocities of plane-wave PAW DFT in VASP 6.6.1, in PBEsol, r²SCAN and LDA, all on structures that PBEsol relaxed at 400 eV on 2×2×2 k-points. Each method has one self-consistent run on each cell, on 8 other inequivalent k-points, at 400 eV, with a Gaussian smearing of 0.1 eV and the PBE PAW datasets Si and Co. The moments are collinear and began parallel, but were free to turn over, and no other magnetic order was tried. Each spin's resistivity is fitted alone, and the two are combined in parallel, as if no spin flipped. PBEsol comes first, since r²SCAN tends to overestimate metals' moments. Since weak moments are easily lost, each run's charge first settled without spin, and moments of 0.8 μB on each Co then had 20 steps of plain mixing, before Pulay's. The atoms' relaxation lacked that care, and may have had smaller moments or none. A periodic cell conducts perfectly by itself, so each one's conductivity, as a mean over directions, was summed with an added scattering rate η of 0.1 to 0.5 eV (a Lorentzian's half width), and fitted to 1/(ρ + aη) + cη. The result is the cells' mean ρ, and the extrapolation is our own. The atoms are at rest, so it leaves out phonons, as well as grain boundaries, surfaces, spin–orbit coupling and localisation beyond the cell.", "structures found by": "Three supercells of different shapes each had 128 Co and 64 Si sites. In each, 12 random Si atoms were replaced by Co. Each cell was shaken and relaxed on the learned potential PET-MAD, and PBEsol then relaxed its atoms and its cell. The disorder is frozen in, and wasn't annealed. We didn't calculate whether the crystal would hold so much, or would hold it in this form, so a real film may instead have other defects, clusters or a second phase.", "our tests": "We compared about 680 of our results with about 3 defects for each 100 sites, in PBEsol, with the dilute limit by another method and program, which they needn't match exactly. In hosts with ample carriers, about 530 defects with no spin gave a median of 0.99 times that limit, with four fifths between 0.78 and 1.22 times, and all between 0.3 and 2.5. Another 70 weak scatterers, whose limit is under 5 µΩ·cm, gave 0.8 to 2.3 times, and 34 that were run with spin 0.2 to 1.9. In semimetals and other hosts with few carriers, 46 gave 0.1 to 3.3 times. That leaves out the cases that we call unresolved and ten whose guests lay in another place, and no larger amount was compared. The functionals share these errors, so their spread is no bound on them.", "lab check": "This method narrowly passed its lab check on crystals. r²SCAN (or PBEsol, for three with moments) was off by a factor of 1.32 on average, where our limit for passing is 1.35, against the measured residual resistivities of 21 crystals with 2 to 26% of vacancies or solutes. It gave 0.6 to 1.3 times the measured value, but 3.5 times for one nitride whose perfect crystal is unstable. It put in the right order all ten pairs that differ only in amount, and whose measured values differ by over 20%. None had interstitials or exchanged atoms, and none was of NiAl, TiN, Ru, Mo, Rh or Ir.", "doubts": ["Its moments began parallel, and its electrons' spins never flip. Unaligned moments or spin–orbit coupling could raise the value. r²SCAN tends to overestimate metals' moments.", "Some of these results are doubtful; see the notes after them."], "the methods' range, as % of their mean": 45, "the first cell": {"vectors, Å": [[-9.573, -3.687, -6.976], [-9.593, 3.687, 7.004], [0.01, 11.06, -6.99]], "atoms, Å": [["Si", -11.06, 11.96, -2.75], ["Si", -12.88, 2.8, 2.79], ["Si", -10.52, 2.78, 0.75], ["Si", -3.31, 2.75, -4.21], ["Si", -3.85, 0.94, -0.73], ["Si", -10.52, 6.46, 0.75], ["Si", -11.07, 8.33, -2.75], ["Si", -13.43, 8.28, -0.7], ["Si", -10.54, 10.16, -6.22], ["Si", -6.26, 0.93, -2.78], ["Si", -8.11, 2.75, -4.23], ["Si", -8.65, 0.93, -0.73], ["Si", -5.73, 2.75, -6.26], ["Si", -8.09, 2.75, 2.77], ["Si", -8.62, 11.98, -0.74], ["Si", -6.25, 4.62, -2.77], ["Si", -8.66, 4.62, -0.73], ["Si", -5.73, 6.45, -6.24], ["Si", -15.82, 0.93, -2.72], ["Si", -8.13, 6.44, 2.77], ["Si", -18.24, 0.92, -0.7], ["Si", -5.69, 6.44, 0.72], ["Si", -6.28, 8.28, -2.78], ["Si", -8.09, 10.19, -4.2], ["Si", -8.64, 8.29, -0.72], ["Si", -5.7, 10.13, -6.27], ["Si", -15.85, 4.62, -2.74], ["Si", -8.63, 0.9, -7.72], ["Si", -15.33, 6.45, -6.21], ["Si", -15.87, 8.25, -2.75], ["Si", -8.09, 6.47, -11.19], ["Si", -8.66, 4.61, -7.7], ["Si", -15.29, 10.14, -6.23], ["Si", -11.01, 8.28, -9.73], ["Si", -12.88, -0.91, -4.18], ["Si", -13.44, 8.29, -7.72], ["Si", -10.49, -0.94, -6.23], ["Si", -1.47, 4.61, -2.76], ["Si", -3.34, 6.44, -4.23], ["Si", -10.51, 10.13, 0.77], ["Si", -13.41, 0.92, -0.73], ["Si", -10.52, 2.76, -6.23], ["Si", -11.03, 4.6, -9.73], ["Si", -3.32, 10.12, -4.22], ["Si", -13.43, 4.62, -7.73], ["Si", -0.93, 10.13, -6.23], ["Si", -11.07, 4.6, -2.76], ["Si", -12.91, 6.46, -4.21], ["Si", -13.44, 4.62, -0.7], ["Si", -8.1, -0.94, -4.21], ["Si", -8.64, 8.29, -7.72], ["Si", -15.32, 2.76, 0.76], ["Co", -12.81, 2.77, 0.48], ["Co", -11.16, 11.98, -0.41], ["Co", -10.39, 2.76, 3.07], ["Co", -13.54, 12.0, -3.06], ["Co", -14.16, 0.89, 1.57], ["Co", -9.8, 13.86, -1.55], ["Co", -11.77, 12.02, -5.03], ["Co", -2.62, -0.98, -1.89], ["Co", -3.88, 8.29, -7.75], ["Co", -12.8, 6.45, 0.48], ["Co", -1.57, 0.92, -0.41], ["Co", -10.41, 6.46, 3.06], ["Co", -3.95, 0.93, -3.03], ["Co", -14.19, 4.61, 1.56], ["Co", -0.21, 2.72, -1.57], ["Co", -11.77, 4.62, 1.96], ["Co", -2.62, 2.81, -1.88], ["Co", -11.08, 4.61, 4.28], ["Co", -12.81, 10.13, -6.54], ["Co", -11.15, 8.29, -0.43], ["Co", -10.4, 10.14, -3.93], ["Co", -13.56, 8.28, -3.02], ["Co", -14.14, 8.32, -5.4], ["Co", -9.78, 10.14, -1.52], ["Co", -11.75, 8.24, -5.07], ["Co", -12.2, 10.17, -1.89], ["Co", -12.88, 10.13, -4.23], ["Co", -8.02, 2.76, -6.54], ["Co", -6.35, 0.92, -0.44], ["Co", -5.61, 2.76, -3.95], ["Co", -8.77, 0.92, -3.05], ["Co", -9.38, 0.91, -5.46], ["Co", -5.02, 2.75, -1.56], ["Co", -7.0, 0.91, -5.02], ["Co", -7.38, 2.76, -1.96], ["Co", -7.99, 2.78, 0.44], ["Co", -15.91, 8.3, -7.4], ["Co", -5.62, 2.79, 3.07], ["Co", -8.76, 11.99, -3.03], ["Co", -9.39, 0.93, 1.54], ["Co", -14.58, 10.11, -8.53], ["Co", -6.95, 12.02, -5.08], ["Co", -7.4, 2.8, 5.07], ["Co", -6.27, 11.99, -2.74], ["Co", -5.67, 2.79, 0.76], ["Co", -8.01, 6.45, -6.54], ["Co", -6.37, 4.63, -0.46], ["Co", -5.63, 6.45, -3.95], ["Co", -8.76, 4.6, -3.04], ["Co", -9.35, 4.62, -5.39], ["Co", -4.99, 6.48, -1.57], ["Co", -6.98, 4.58, -5.05], ["Co", -7.39, 6.46, -1.95], ["Co", -8.12, 6.46, -4.25], ["Co", -7.99, 6.45, 0.46], ["Co", -15.95, 0.92, -0.41], ["Co", -15.16, 2.77, -3.91], ["Co", -8.78, 4.6, 3.94], ["Co", -9.38, 4.61, 1.55], ["Co", -14.57, 2.77, -1.5], ["Co", -6.97, 4.59, 1.94], ["Co", -16.96, 2.76, -1.95], ["Co", -8.01, 10.14, -6.53], ["Co", -6.34, 8.3, -0.44], ["Co", -5.62, 10.13, -3.94], ["Co", -8.76, 8.32, -3.04], ["Co", -9.35, 8.31, -5.4], ["Co", -5.01, 10.17, -1.55], ["Co", -6.98, 8.33, -5.05], ["Co", -7.38, 10.11, -1.93], ["Co", -8.03, 10.13, 0.45], ["Co", -15.95, 4.6, -0.43], ["Co", -15.19, 6.44, -3.93], ["Co", -18.35, 4.59, -3.01], ["Co", -9.37, 8.31, 1.58], ["Co", -14.56, 6.45, -1.51], ["Co", -16.55, 4.57, -5.04], ["Co", -7.38, 2.75, -8.92], ["Co", -17.68, 6.44, -4.23], ["Co", -17.6, 10.13, -6.51], ["Co", -6.35, 4.61, -7.43], ["Co", -15.18, 10.11, -3.91], ["Co", -8.75, 4.61, -10.02], ["Co", -9.37, 11.95, 1.57], ["Co", -5.01, 6.44, -8.57], ["Co", -16.56, 8.32, -5.03], ["Co", -7.38, 6.42, -8.92], ["Co", -3.21, 2.75, 0.48], ["Co", -11.13, 8.32, -7.43], ["Co", -10.39, -0.94, -3.92], ["Co", -13.55, 8.29, -10.03], ["Co", -4.59, 0.9, 1.56], ["Co", -9.79, 10.18, -8.53], ["Co", -11.77, 8.28, -11.98], ["Co", -12.18, -0.95, -1.92], ["Co", -3.21, 6.43, -6.53], ["Co", -11.16, 0.9, -7.42], ["Co", -0.81, 6.44, -3.92], ["Co", -3.96, 4.6, -3.05], ["Co", -4.59, 4.6, -5.45], ["Co", -9.77, 2.75, -8.5], ["Co", -2.2, 4.61, -5.03], ["Co", -2.6, 6.42, -1.94], ["Co", -3.91, 4.6, -0.72], ["Co", -12.8, 2.79, -6.54], ["Co", -11.14, 0.93, -0.42], ["Co", -10.4, 2.79, -3.94], ["Co", -13.53, 0.92, -3.01], ["Co", -14.12, 0.99, -5.36], ["Co", -9.79, 2.75, -1.55], ["Co", -11.75, 0.9, -5.04], ["Co", -12.19, 2.79, -1.9], ["Co", -11.07, 0.93, -2.73], ["Co", -12.85, 2.78, -4.22], ["Co", -3.22, 10.15, -6.54], ["Co", -11.14, 4.59, -7.43], ["Co", -10.38, 6.44, -10.91], ["Co", -3.97, 8.29, -3.05], ["Co", -4.58, 8.29, -5.45], ["Co", -9.77, 6.45, -8.52], ["Co", -2.2, 8.29, -5.03], ["Co", -12.16, 6.45, -8.93], ["Co", -12.79, 6.45, -6.54], ["Co", -11.14, 4.62, -0.44], ["Co", -10.4, 6.46, -3.89], ["Co", -13.56, 4.63, -3.02], ["Co", -14.14, 4.58, -5.41], ["Co", -9.78, 6.46, -1.52], ["Co", -11.74, 4.68, -5.08], ["Co", -12.16, 6.46, -1.94], ["Co", -10.48, 6.46, -6.22], ["Co", -8.01, -0.93, -6.53], ["Co", -6.35, 8.29, -7.42], ["Co", -5.59, -0.91, -3.94], ["Co", -8.73, 8.29, -10.01], ["Co", -9.38, -2.77, -5.42], ["Co", -5.0, 10.14, -8.57], ["Co", -16.55, 11.97, -5.02], ["Co", -7.39, -0.89, -1.92], ["Co", -6.24, 8.29, -9.71]]}, "notes_on_the_results": {"doubts": ["In PBEsol, r²SCAN and LDA the value may be too high, since it would fall by over 15% if each spin's were taken less the perfect crystal's, which should be zero.", "The perfect crystal should give zero, but gives 43 µΩ·cm in PBEsol, 22 µΩ·cm in r²SCAN and 52 µΩ·cm in LDA, as the fit can take low transitions between a crystal's own bands for scattering. So the method may not resolve this value, which could be much too high.", "The perfect crystal has few or slow carriers, which so few k-points sample poorly, so with few or weak defects the value may be off severalfold.", "The methods differ by over 30%.", "Any ferromagnetism of this crystal is weak, depends on the functional, and may not be the real crystal's."]}, "run_times": ["relaxations with the learned potential PET-MAD, and not DFT, 4 runs (192 atoms): 26 to 33 s each on 4 vCPUs (Intel Xeon).", "PBEsol test for moments, in VASP, 4 runs (192 atoms): 2,076 to 3,243 s each on 32 vCPUs (AMD EPYC, Intel Xeon).", "PBEsol relaxation, in VASP, 4 runs (192 atoms): 2,010 to 7,103 s each on 32 vCPUs (AMD EPYC).", "r²SCAN single point with optical matrix elements, in VASP, 6 runs (192 atoms): 5,843 to 16,499 s each on 32 vCPUs (AMD EPYC, Intel Xeon).", "PBEsol single point with optical matrix elements, in VASP, 6 runs (192 atoms): 4,990 to 9,007 s each on 32 vCPUs (AMD EPYC, Intel Xeon).", "LDA single point with optical matrix elements, in VASP, 6 runs (192 atoms): 4,491 to 10,500 s each on 32 vCPUs (AMD EPYC, Intel Xeon)."]}